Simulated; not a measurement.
{"molecule": "BH3(NMe3)", "what": "The cross section and rate for the ionisation of trihydrido(trimethylamine)boron by electrons, with its polarisability, in the gas", "formula": "C3H12BN", "ligands": {"NMe3": "trimethylamine"}, "about": "Each species is calculated as one molecule in vacuum, in its lowest form found. Molecules are chosen to fill series, and some have never been made.", "series": ["The ions of MH3(NMe3), in the gas", "The ions of B(NMe3)X3, in the gas", "The ions of BH3L (L neutral), in the gas", "The ions of BHₙ(NMe3), in the gas"], "method": {"structure": "The lowest form found of the neutral, a singlet, from starts that the learned potential OrbMol-v2 proposed. It was relaxed in ωB97X-D3(BJ), in PySCF.", "cross_section": "The binary-encounter-Bethe (BEB) model of Kim and Rudd (Phys. Rev. A 50, 3954), a formula with no fitted constant, on the binding and kinetic energies of Hartree–Fock orbitals from PySCF 2.15.1. Those are in def2-TZVP. The level with the largest share (99%) of the orbital that ωB97X-D3(BJ)'s ion lacks is moved to ωB97M-V's vertical ionisation energy, as is any that lies above that, and the others keep Hartree–Fock's energies, which are often too deep. The rates depend strongly on those levels, so they're rougher than the peak. It's the total over all the ions that a collision gives, but leaves out excitation followed by autoionisation. Orbitals of like energies are listed together.", "on_G₀W₀'s_levels": "The same sum, on ωB97X-D3(BJ)'s orbitals in that basis, with their binding energies from PySCF's G₀W₀ (density-fitted, by analytic continuation), and with no level moved. Each estimates a band of the photoelectron spectrum, without spin–orbit coupling, though beyond about 20 eV a real band often breaks up into satellites. Levels that DFT puts deeper than 40 eV only keep DFT's energies, and are marked so. A level's make-up is Löwdin's, in the free atoms' orbitals.", "dipole_and_polarisability": "ωB97M-V without its VV10 term, in PySCF, with all electrons in x2c-TZVPPall and diffuse functions. The polarisability is the electronic part alone, from the dipole in small static fields."}, "checks_against_measurements": ["On 13 measured peak cross sections of main-group molecules (etchants, CO2 and halides of Si, Ga, Ge and Sn), BEB on Hartree–Fock's levels is off by a mean of 1.54 Å² (20.6%), and it misses the limits that were set beforehand (20% in values, 50% in their differences, and 85% of those with the right sign). Its mean signed error is -9.8%, and its largest is 3.71 Å². Its differences between related molecules are 38% off, and 10 of the 11 that are clearly not zero have the right sign. On those 13, BEB on G₀W₀'s levels is off by 22.7%, and misses the limits too. On 7 more (alcohols, oxides of nitrogen and C2H2), which are too few to judge, the two are off by 12.5% and 20.6%, or 16.1% and 19.5% with a rough value for SiMe4.", "The rates, and the cross sections away from the peak, aren't checked.", "On 240 measured photoelectron bands up to 20 eV, of 50 small closed-shell molecules with no metal (matched in order), G₀W₀ is off by a mean of 0.24 eV (1.6%) and at most 1.0 eV, which passes the limit of 3% that was set beforehand. On 58 measured first bands of closed shells, many with heavy atoms, G₀W₀ is off by a mean of 0.15 eV (1.3%) and at most 0.5 eV, which passes the limit of 3% that was set beforehand. Radicals' aren't checked.", "On 16 measured polarisabilities (of hydrides, halides, three metallocenes and OsO4), ωB97M-V is off by a mean of 0.31 Å³ (3.6%), which passes the limit of 6% that was set beforehand, as do its trends. It had no case like this one, so this counts as unchecked."], "vertical_ionisation_energy_eV": {"ωB97M-V": 10.28, "PBE0-D3(BJ)": 10.05, "r²SCAN-D4": 9.94, "B2GP-PLYP-D3(BJ)": 10.23, "CCSD(T)": 10.38}, "Hartree–Fock_orbitals_[binding_eV,kinetic_eV,electrons]": [[11.1, 20.0, 4, "moved to the ionisation energy"], [12.6, 37.2, 2], [14.6, 35.3, 4], [14.9, 29.7, 2], [16.0, 26.9, 6], [18.2, 31.2, 4], [20.1, 28.6, 2], [23.5, 37.7, 2], [26.8, 36.9, 4], [35.0, 46.6, 2], [204.6, 296.6, 2], [306.8, 435.9, 6], [425.4, 601.9, 2]], "BEB_cross_section_Å²": {"12 eV": 0.554, "15 eV": 1.68, "20 eV": 4.51, "30 eV": 9.0, "50 eV": 12.7, "70 eV": 13.5, "100 eV": 13.1, "200 eV": 10.3, "500 eV": 6.02, "1000 eV": 3.64}, "its_peak": {"eV": 74, "Å²": 13.5}, "BEB_rate_coefficient_for_Maxwellian_electrons_m³_per_s": {"kT = 2 eV": {"value": 2.9e-16, "with_the_methods'_highest_and_lowest_ionisation_energies": [2.7e-16, 3.5e-16]}, "kT = 3 eV": {"value": 2.4e-15, "with_the_methods'_highest_and_lowest_ionisation_energies": [2.3e-15, 2.8e-15]}, "kT = 5 eV": {"value": 1.6e-14, "with_the_methods'_highest_and_lowest_ionisation_energies": [1.6e-14, 1.8e-14]}, "kT = 10 eV": {"value": 9e-14, "with_the_methods'_highest_and_lowest_ionisation_energies": [8.9e-14, 9.3e-14]}}, "on_G₀W₀'s_levels": {"G₀W₀_levels_[binding_eV,kinetic_eV,electrons,make-up]": [[10.5, 20.4, 4, "51% H 1s, 43% B 2p"], [11.7, 37.7, 2, "38% N 2p, 29% H 1s"], [13.9, 35.5, 4, "51% C 2p, 30% H 1s"], [14.1, 30.4, 2, "58% C 2p, 40% H 1s"], [15.0, 26.2, 2, "48% H 1s, 24% B 2s"], [15.1, 28.2, 4, "59% C 2p, 35% H 1s"], [17.0, 32.2, 4, "47% C 2p, 23% H 1s"], [18.4, 29.0, 2, "30% C 2p, 28% N 2p"], [21.1, 38.6, 2, "33% H 1s, 24% C 2s"], [23.9, 38.0, 4, "46% C 2s, 29% H 1s"], [30.1, 47.4, 2, "44% N 2s, 23% C 2s"], [184.2, 296.2, 2, "99% B 1s", "DFT's"], [280.8, 435.5, 6, "99% C 1s", "DFT's"], [394.3, 601.4, 2, "100% N 1s", "DFT's"]], "BEB_cross_section_Å²": {"12 eV": 0.462, "15 eV": 1.75, "20 eV": 5.04, "30 eV": 9.91, "50 eV": 13.8, "70 eV": 14.6, "100 eV": 14.1, "200 eV": 11.0, "500 eV": 6.42, "1000 eV": 3.87}, "its_peak": {"eV": 72, "Å²": 14.6}, "BEB_rate_coefficient_for_Maxwellian_electrons_m³_per_s": {"kT = 2 eV": 2.8e-16, "kT = 3 eV": 2.5e-15, "kT = 5 eV": 1.8e-14, "kT = 10 eV": 9.8e-14}, "agreement": "Its first level, at 10.53 eV, is 2% above ωB97M-V's vertical ionisation energy. Its peak is 8% above that on Hartree–Fock's levels, and its rate at kT = 3 eV is 4% above theirs."}, "in_ωB97M-V": {"dipole_moment_D": 4.97, "mean_polarisability_Å³": 9.87}, "atoms_in_ωB97X-D3(BJ)_Å": "B 0.000 0.000 0.000; H -1.204 -0.077 -0.171; H 0.405 -0.731 0.886; H 0.637 -0.105 -1.033; C 1.720 1.719 0.769; N 0.272 1.531 0.533; C -0.467 1.752 1.794; C -0.191 2.496 -0.487; H 2.053 0.986 1.515; H 2.257 1.536 -0.170; H 1.923 2.742 1.127; H -0.126 1.019 2.535; H -0.296 2.775 2.167; H -1.536 1.592 1.607; H -0.016 3.530 -0.147; H 0.353 2.310 -1.421; H -1.261 2.334 -0.665", "run_times": ["ωB97X-D3(BJ) relaxations of a neutral species, with its vibrations, and its single points in four functionals and with spin–orbit coupling, and its ions at that structure, its Hartree–Fock orbitals and its dipole in small fields, in PySCF (17 atoms): 619 s on 4 vCPUs (AMD EPYC).", "ωB97X-D3(BJ) single points of a neutral and its cation, with the neutral's Hartree–Fock orbitals and G0W0 levels, in PySCF (17 atoms): 52 s on 4 vCPUs (AMD EPYC)."]}